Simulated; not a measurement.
{"formula": "Ba5LaPt4", "space_group": "C2/m", "property": "electric field gradients and quadrupole couplings", "method": {"name": "r²SCAN", "program": "dft", "known_error": "These runs use's own PAW data, which differ from the ground state's."}, "notes": ["The gradients are for atoms at rest. Vzz is the tensor's principal value of largest size. A coupling is the size of eQVzz/h, for the isotope's tabulated quadrupole moment Q (Stone, IAEA, INDC(NDS)-0833, 2021). A site's number counts its element's sites in the structure's order.", "Spin–orbit coupling is left out, which can move the gradients at and beside Pt. In our tests it moved some heavy elements' by next to nothing, and Bi's in Bi₂Se₃ by over half."], "caution": "Some of these results are doubtful; see the notes after them.", "structure": {"cell": {"a": 19.511, "b": 4.506, "c": 8.874, "beta": 103.56}, "sites": [["Ba", "2a", 0, 0, 0], ["Ba", "4i", 0.3329, 0, 0.6509], ["Ba", "4i", 0.3412, 0, 0.1836], ["La", "2c", 0, 0, 0.5], ["Pt", "4i", 0.1604, 0, 0.5846], ["Pt", "4i", 0.4977, 0, 0.732]], "relaxed_in": "r²SCAN", "starting_structure": "a calculated one from the Alexandria database"}, "values": {"sites": {"Ba1": {"Vzz_1e21_V_per_m2": 11.0, "asymmetry": 0.12, "isotope": "137Ba", "quadrupole_coupling_size_MHz": 62.7, "highest_NQR_line_MHz": 31.4}, "Ba2": {"Vzz_1e21_V_per_m2": -5.76, "asymmetry": 0.33, "isotope": "137Ba", "quadrupole_coupling_size_MHz": 32.8, "highest_NQR_line_MHz": 16.7}, "Ba3": {"Vzz_1e21_V_per_m2": 2.09, "asymmetry": 0.15, "isotope": "137Ba", "quadrupole_coupling_size_MHz": 11.9, "highest_NQR_line_MHz": 5.98}, "La": {"Vzz_1e21_V_per_m2": 2.23, "asymmetry": 0.74, "isotope": "139La", "quadrupole_coupling_size_MHz": 11.1, "highest_NQR_line_MHz": 2.25}, "Pt1": {"Vzz_1e21_V_per_m2": -3.66, "asymmetry": 0.78, "Vzz_axis": "at 24° to its shortest bond (to La)"}, "Pt2": {"Vzz_1e21_V_per_m2": 1.61, "asymmetry": 0.13, "Vzz_axis": "towards a neighbouring Ba"}}}, "ground_state": {"method": "r²SCAN", "program": "dft", "energy_above_hull_meV_per_atom": 37, "magnetic_order": "none"}, "notes_on_the_results": {"notes": ["By Löwdin's projections in the DFT code, Pt1's d orbitals hold 9.19 electrons, and dxy + dx²−y² − (dxz + dyz)/2 − dz² is 0.00, with z along the axis of Vzz; Pt2's d orbitals hold 9.18 electrons, and dxy + dx²−y² − (dxz + dyz)/2 − dz² is −0.01, with z along the axis of Vzz. These counts move charge from anions to cations, so they compare only between sites with like neighbours, and to about 0.03 electron. A positive imbalance makes Vzz more positive, but uneven p orbitals, which aren't counted, often outweigh it.", "The gradient at Pt1 and Pt2 is what is left of large parts that cancel.", "At Ba1, Ba2, Ba3 and La, a coarser mesh of k-points may change the gradient by up to a quarter, or by 0.04 × 10²¹ V/m² where it is small.", "We haven't compared a gradient at Pt1 and Pt2 with measurement, so the known error doesn't cover it."]}, "run_times": {"this_property": ["r²SCAN single point with electric field gradients (10 atoms, 1,080 k-points): 2.0 min on 16 vCPUs (Intel Xeon).", "r²SCAN single point with electric field gradients on a coarser k-mesh as a check (10 atoms, 525 k-points): 2.9 min on 4 vCPUs (Intel Xeon).", "r²SCAN single point (10 atoms, 270 k-points): 20 s on 16 vCPUs (AMD EPYC).", "Together these used 48 vCPU-minutes."]}}